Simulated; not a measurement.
{"formula": "InCl", "space_group": "Cmcm", "property": "shifts of the vibrations at Γ with pressure", "method": {"name": "harmonic modes at Γ, from force constants by displacements in r²SCAN+rVV10, in cells with 2% less and more volume, with the shape and atoms relaxed", "program": "The DFT code, with our own scripts for the modes and their slopes", "known_error": "In our tests on 14 insulators without moments, half of 62 measured slopes, all under 10 cm⁻¹ per GPa, were met within 0.4, and nine in ten within 1.1."}, "notes": ["A Grüneisen parameter is −d ln ν/d ln V, and a slope is that times the frequency over the bulk modulus, both at zero pressure and 0 K.", "Under 50 cm⁻¹ neither a Grüneisen parameter nor a slope counts as a value, since a small error in the forces can change them much.", "In our tests, two codes' Grüneisen parameters differed by up to 0.15 for lines above 170 cm⁻¹, and mostly by up to 0.4 for those from 90 to 150, and none under 90 was compared. For a line near 90 cm⁻¹ that pressure softens fast, they were −5.9 and −4.4.", "Polar modes are taken at their transverse frequencies.", "Wavevectors q are in the reciprocal axes of the conventional cell.", "The remaining notes are on the crystal's structure and ground state.", "The gap of a halide in r²SCAN+rVV10 is typically 25 to 35% too narrow, by our tests."], "caution": "Some of these results are doubtful; see the notes after them.", "structure": {"cell": {"a": 4.187, "b": 12.122, "c": 4.434}, "sites": [["In", "4c", 0, 0.1075, 0.25], ["Cl", "4c", 0, 0.3395, 0.25]], "relaxed_in": "r²SCAN+rVV10", "starting_structure": "a calculated one from the Materials Project"}, "values": {"highest_mode_slope_cm-1_per_GPa": 8.0, "highest_mode_gruneisen_parameter": 1.1, "least_gruneisen_parameter_of_modes_from_50_cm-1": -0.1, "modes": [{"frequency_cm-1": 24, "symmetry": "B1g", "allowed_in": "Raman", "gruneisen_parameter": null, "slope_cm-1_per_GPa": null, "kinetic_energy_and_motion": "In 100%"}, {"frequency_cm-1": 36, "symmetry": "B1u", "allowed_in": "infrared", "gruneisen_parameter": null, "slope_cm-1_per_GPa": null, "kinetic_energy_and_motion": "Cl 76%, In 24%"}, {"frequency_cm-1": 50, "symmetry": "B3g", "allowed_in": "Raman", "gruneisen_parameter": null, "slope_cm-1_per_GPa": null, "kinetic_energy_and_motion": "In 100%"}, {"frequency_cm-1": 69, "symmetry": "B3u", "allowed_in": "infrared", "gruneisen_parameter": 3.8, "slope_cm-1_per_GPa": 12.9, "kinetic_energy_and_motion": "Cl 76%, In 24%"}, {"frequency_cm-1": 93, "symmetry": "Ag", "allowed_in": "Raman", "gruneisen_parameter": 1.2, "slope_cm-1_per_GPa": 5.6, "kinetic_energy_and_motion": "In 91%"}, {"frequency_cm-1": 105, "symmetry": "B2u", "allowed_in": "infrared", "gruneisen_parameter": -0.1, "slope_cm-1_per_GPa": -0.6, "kinetic_energy_and_motion": "Cl 76%, In 24%"}, {"frequency_cm-1": 107, "symmetry": "B1g", "allowed_in": "Raman", "gruneisen_parameter": 2.3, "slope_cm-1_per_GPa": 12.0, "kinetic_energy_and_motion": "Cl 100%"}, {"frequency_cm-1": 108, "symmetry": "B3g", "allowed_in": "Raman", "gruneisen_parameter": 2.3, "slope_cm-1_per_GPa": 12.3, "kinetic_energy_and_motion": "Cl 100%"}, {"frequency_cm-1": 140, "symmetry": "Ag", "allowed_in": "Raman", "gruneisen_parameter": 1.1, "slope_cm-1_per_GPa": 8.0, "kinetic_energy_and_motion": "Cl 91%"}], "bulk_modulus_GPa": 20, "percent_change_of_axes_for_1_percent_of_volume": {"a": 0.55, "b": 0.38, "c": 0.07}}, "ground_state": {"method": "r²SCAN+rVV10", "program": "dft", "energy_above_hull_meV_per_atom": 7, "magnetic_order": "none"}, "notes_on_the_results": {"notes": ["Its harmonic spectrum, by frozen waves, has a mode of 32i cm⁻¹ at q = (1/2, 0, 1/2), so the crystal may distort at 0 K, and all of this is for the undistorted structure.", "The remaining notes are on the crystal's structure and ground state.", "The crystal's relaxation began in space group Cmc2_1 with 4 atoms in the primitive cell, and ended within 0.03 Å of the higher symmetry of space group Cmcm."]}, "run_times": {"this_property": ["r²SCAN+rVV10 relaxation in a fixed cell, 8 runs (4 atoms, 324 k-points): from 8 s (1 step) to 22 s (4 steps) on 4 vCPUs (AMD EPYC), summing to 1.8 min.", "r²SCAN+rVV10 finite-difference Γ-point phonons with their ground state, 4 runs (4 atoms): from 18 s (200 k-points) to 62 s (768 k-points) on 16 vCPUs (Intel Xeon), summing to 2.5 min.", "Together these used 47 vCPU-minutes."]}}